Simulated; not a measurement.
{"formula": "Ti6InSb", "space_group": "Pm-3", "property": "Mössbauer parameters", "of": {"nucleus": "121Sb"}, "method": {"name": "r²SCAN", "program": "dft", "known_error": "In our tests its isomer shifts missed 16 measured ones by 0.5 mm/s on average, and its quadrupole couplings missed 83 measured ones of various elements, three of them Sb's, by 10% in the median."}, "notes": ["The parameters are for atoms at rest. Velocities are for the γ ray of 37.13 keV.", "The hyperfine field rests on the calculated magnetic order, leaves out its orbital and dipolar parts, and isn't given as a value. At Sb in Pd₂MnSb it was 15% too large (Phys. Rev. C 13, OSTI 7362589).", "The isomer shift is against InSb, from the density at the nucleus by a straight line that is fitted to the measured shifts of 16 sites. In our tests that line put InSb itself at +0.47 mm/s, and not at zero. How well it ranks similar crystals hasn't been tested.", "The values leave out spin–orbit coupling.", "The remaining notes are on the crystal's structure and ground state.", "r²SCAN can give a metal moments that are too large, or that the real one lacks, and can choose the wrong order."], "values": {"sites": {"Sb": {"isomer_shift_mm_per_s": 2.76, "quadrupole_coupling_mm_per_s": 0, "contact_hyperfine_field_T": null}}}, "structure": {"cell": {"a": 5.265}, "sites": [["Ti", "6f", 0.2491, 0, 0.5], ["In", "1a", 0, 0, 0], ["Sb", "1b", 0.5, 0.5, 0.5]], "relaxed_in": "r²SCAN", "starting_structure": "a calculated one from the Open Quantum Materials Database"}, "ground_state": {"method": "r²SCAN", "program": "dft", "energy_above_hull_meV_per_atom": 1, "magnetic_order": "ferromagnetic"}, "notes_on_the_results": {"notes": ["At Sb the calculation gives a contact hyperfine field of −26.5 T, counted as positive along the crystal's net spin moment.", "By Löwdin's projections, Sb's valence shell holds 1.52 s and 3.94 p electrons. These counts move charge from anions to cations, so they compare only between sites with like neighbours, and to about 0.03 electron. In a few test crystals an s electron was worth about −19 mm/s of shift, and a p electron +1."]}, "run_times": {"this_property": ["r²SCAN single point with electric field gradients, 2 runs (8 atoms, spin-polarised): 2.1 min (1,372 k-points) and 3.3 min (2,662 k-points) on 16 vCPUs (AMD EPYC).", "r²SCAN single point (8 atoms, 864 k-points, spin-polarised): 5.8 min on 4 vCPUs (AMD EPYC).", "Together these used 1.8 vCPU-hours."]}}